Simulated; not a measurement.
{"formula": "La2AgGa", "space_group": "P4/mmm", "property": "magnetic moments under pressure", "method": {"name": "r²SCAN, from cells of slightly less and more volume with the shape and atoms relaxed, at 0 K", "program": "dft", "known_error": "In our tests of r²SCAN on three strongly magnetic metals, the net moment's fall with pressure was within 12% of the measured one in two of them, but three times too small in YFe₂, and in 29 crystals whose d ln m/d ln V was 1 or more, another meta-GGA found no magnetic order in half, and typically differed by a factor of two in the rest."}, "caution": "The crystal's structure or ground state is in some doubt; see the notes after the results.", "values": {"log_moment_slope_with_log_volume": -0.5, "hydrostatic_bulk_modulus_GPa": 54.0}, "structure": {"cell": {"a": 3.738, "c": 7.796}, "sites": [["La", "2g", 0, 0, 0.2585], ["Ag", "1c", 0.5, 0.5, 0], ["Ga", "1d", 0.5, 0.5, 0.5]], "relaxed_in": "r²SCAN", "starting_structure": "a calculated one from the Alexandria database"}, "ground_state": {"method": "r²SCAN", "program": "dft", "energy_above_hull_meV_per_atom": 24, "magnetic_order": "ferromagnetic"}, "notes_on_the_results": {"notes": ["With 2% less and more volume (steps of 0.02 in ln V), and the shape and atoms relaxed, in the same magnetic order, the pressure changes by +1.12 and −1.04 GPa, which is a bulk modulus of 54.0 GPa. Each 1% of volume changes a by 0.38% and c by 0.24%.", "The integral of the spin density's size, which is 0.09 μB per atom, changes by +1.11% when squeezed and by −0.89% when stretched, so d ln m/d ln V is −0.50. The net moment changes by +0.004 and −0.004 μB per formula unit.", "The remaining notes are on the crystal's structure and ground state.", "DFT often gives a metal weak moments that the real one lacks, so this one's may not be real."]}, "run_times": {"this_property": ["r²SCAN relaxation in a fixed cell, 7 runs (4 atoms, 1,960 k-points, spin-polarised): from 14 s (2 steps) to 24 s (1 step) on 16 vCPUs, summing to 2.0 min."]}}